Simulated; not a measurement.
{"formula": "InV2O6", "space_group": "P-1", "property": "refractive index and optical absorption", "method": {"name": "r²SCAN+U by independent particles, moved to HSE06's gap, without excitons, local fields, phonons or spin–orbit coupling", "program": "dft", "known_error": "We have no test on magnets, and in our tests on 54 other crystals with direct gaps over 1.2 eV, it missed the refractive index measured below the gap by 3% on average."}, "notes": ["Spin–orbit coupling, which is left out, may change the gap and this spectrum.", "HSE06 can hold up moments and open a false gap in a compound that is really a metal, as many with one d electron or a mixed valence are.", "The onsets share the error of HSE06's gap. In our tests on seven magnetic oxides of Ti or V, HSE06's gap was 0.9 to 2.2 eV wider than the measured one.", "The remaining notes are on the crystal's structure and ground state.", "r²SCAN+U can choose the wrong magnetic order, or give one to a crystal that really has none.", "A U can give moments to a compound with one d electron that really has none, as it does the metal SrVO₃, and VO₂, whose ions really pair.", "With a U, an order of the d orbitals can distort a crystal far more than it really does."], "caution": "Some of these results are doubtful; see the notes after them.", "values": {"refractive_index_at_long_wavelengths": 2.38, "electronic_permittivity": 5.65, "refractive_index_at_589_nm": 2.63, "refractive_index_at_589_nm_by_polarisation": {"at 44° from b": 2.37, "at 29° from a": 2.67, "at 5° from c": 2.83}, "birefringence_at_long_wavelengths": 0.251, "birefringence_at_589_nm": 0.456, "abbe_number": null, "onset_of_direct_absorption_at_1_per_μm_eV": 2.33, "onset_above_band_gap_eV": 0.06, "onset_of_direct_absorption_at_10_per_μm_eV": 2.45, "direct_absorption_at_589_nm_per_μm": 0, "efficiency_of_an_ideal_solar_cell_0.5_μm_thick_by_direct_absorption_percent": 15.2}, "structure": {"cell": {"a": 5.045, "b": 6.643, "c": 7.137, "alpha": 105.61, "beta": 110.63, "gamma": 99.75}, "sites": [["In", "1a", 0, 0, 0], ["In", "1b", 0, 0, 0.5], ["V", "2i", 0.2652, 0.6351, 0.2247], ["V", "2i", 0.2727, 0.6261, 0.7238], ["O", "2i", 0.1616, 0.5759, 0.426], ["O", "2i", 0.1704, 0.5758, 0.9441], ["O", "2i", 0.1771, 0.8845, 0.7637], ["O", "2i", 0.2101, 0.89, 0.275], ["O", "2i", 0.3481, 0.2989, 0.1612], ["O", "2i", 0.3545, 0.3047, 0.6649]], "relaxed_in": "r²SCAN+U (U = 1 eV on V)", "starting_structure": "a calculated one from the Alexandria database"}, "ground_state": {"method": "r²SCAN+U", "program": "dft", "energy_above_hull_meV_per_atom": 32, "magnetic_order": "antiferromagnetic", "kind_of_order_is_decided_in_this_method": false}, "notes_on_the_results": {"notes": ["Every transition is moved up by 1.29 eV, which makes the least direct gap 2.30 eV, as in HSE06. The band gap in HSE06 is 2.27 eV, and without phonons nothing is absorbed between the two.", "The transition across r²SCAN+U's least direct gap is weak: its Kane energy 2|p|²/m is 0.02 eV, as a mean over polarisations. No transition at that point up to 3.0 eV higher has a mean Kane energy of 1 eV.", "Some polarisation reaches 1 per μm at 2.31 eV, and at 2.43 eV all of them do, a spread of 0.12 eV. The first polarisation lies at 11° from c and the last at 39° from a, 88° apart.", "Up to 9 eV, the mean ε₂, smoothed, has peaks of 3.4 at 2.6 eV, 7.7 at 5.0 eV and 6.4 at 7.9 eV.", "The mean index rises by 0.3660 from 656 to 486 nm, for an Abbe number of 4.5, which doesn't count, since the crystal absorbs at or near those wavelengths.", "Sunlight (AM1.5G) offers 9.4 mA/cm² above the band gap of 2.27 eV, of which a film 500 nm thick on a mirror, with no reflection at its front, absorbs 8.4. With only the radiative loss of a perfect absorber with that gap, a film's efficiency would be 15.2%. That is as uncertain as the absorption near the edge.", "The shift exceeds the gap that it corrects, so the strength of the absorption near the edge is uncertain. Where that absorption is strong, the index is uncertain too, even at long wavelengths. In a magnet one shift for all transitions is crude, and those within an ion's own shell, which colour many such crystals, are missing.", "The remaining notes are on the crystal's structure and ground state.", "The crystal's relaxation began in space group C2/m with 9 atoms in the primitive cell, and didn't keep that symmetry.", "Against the structure on which the magnetic orders were first compared, the lowest one's relaxation shifts atoms by up to 0.09 Å."]}, "run_times": {"this_property": ["HSE06 single point with band energies (36 atoms, 24 k-points, bands at 6 k-points, spin-polarised): 94 s on 16 vCPUs (AMD EPYC).", "r²SCAN+U single point with independent-particle optics (36 atoms, 288 k-points, 135 empty bands, spin-polarised): 56 min on 32 vCPUs (AMD EPYC).", "r²SCAN+U single point with independent-particle optics (36 atoms, 288 k-points, 1 k-point for the optics, 85 empty bands, spin-polarised): 12 min on 16 vCPUs (AMD EPYC).", "Together these used 34 vCPU-hours."]}}